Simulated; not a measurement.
{"formula": "ZnGeN2", "space_group": "Pna2_1", "property": "relaxed structure and ground state", "method": {"name": "PBEsol", "program": "dft", "in_general": "The crystal is relaxed with density functional theory in a plane-wave PAW code, using PBEsol, a GGA functional, with spin. DFT starts from a learned potential's guess (PET-MAD or PET-OMat) where that lies near the starting structure, and from the starting structure too where the guess goes far. A few collinear magnetic orders are tried wherever a moment survives, and the relaxation keeps the starting symmetry unless such an order lowers it. All this is at 0 K, for perfectly ordered crystals, without zero-point energy, spin–orbit coupling, a Hubbard U or long-range dispersion forces."}, "structure": {"cell": {"a": 5.446, "b": 6.409, "c": 5.187}, "sites": [["Zn", "4a", 0.084, 0.1246, 0], ["Ge", "4a", 0.0772, 0.6254, 0.0003], ["N", "4a", 0.0673, 0.6114, 0.3602], ["N", "4a", 0.0967, 0.1389, 0.3909]], "relaxed_in": "PBEsol", "starting_structure": "a measured one from the Crystallography Open Database", "before_relaxation": {"space_group": "Pna2_1", "cell": {"a": 5.454, "b": 6.441, "c": 5.194}, "sites": [["Zn", "4a", 0.083, 0.12, 0], ["Ge", "4a", 0.083, 0.625, 0], ["N", "4a", 0.07, 0.615, 0.365], ["N", "4a", 0.095, 0.14, 0.385]]}}, "values": {"volume_Å3_per_atom": 11.31, "density_g_per_cm3": 6.09, "formation_energy_eV_per_atom": -0.304, "band_gap_eV": 1.82, "least_direct_gap_eV": 1.82, "magnetic_order": "none"}, "measured": ["Measured at an unlisted temperature: a = 5.454 Å, b = 6.441 Å and c = 5.194 Å (Wintenberger et al., Materials Research Bulletin 8, 1049, 1973; COD 1528213). The relaxed volume is 0.8% smaller. In the measured cell, the relaxed fractional coordinates put every atom within 0.04 Å of its measured place."], "notes_on_the_results": {"notes": ["Relaxed ZnGeN₂: space group Pna2_1, 16 atoms in the primitive cell, 11.31 Å³ per atom, 6.09 g/cm³", "Neighbours: Zn has 4 N (1 at 2.02, 2 at 2.03 and 1 at 2.04 Å) [ZnN₄ tetrahedron, angles 107 to 113°]. Ge has 4 N (1 at 1.86 and 3 at 1.87 Å) [GeN₄ tetrahedron]. N1 has 2 Ge at 1.86 and 1.87 Å and 2 Zn at 2.02 and 2.03 Å. N2 has 2 Ge at 1.87 Å and 2 Zn at 2.03 and 2.04 Å. The shortest Zn–Ge distance is 3.13 Å, Ge–Ge 3.16 Å and Zn–Zn 3.16 Å.", "Formation energy: −0.304 eV per atom, from hcp Zn (space group P6_3/mmc), Ge (space group Fd-3m) and N₂ molecules.", "Magnetism: no moments survive from a start with parallel spins.", "Band gap (PBEsol): 1.82 eV, direct, at Γ."]}, "run_times": {"this_calculation": ["PBEsol single point, 2 runs (16 atoms): 10 s (54 k-points, spin-polarised) and 15 s (200 k-points) on 4 vCPUs (AMD EPYC).", "PBEsol relaxation (16 atoms, 54 k-points, 5 steps): 9 s on 4 vCPUs (AMD EPYC).", "PBEsol single point with band energies, 2 runs (16 atoms, 54 k-points): 7 s (bands at 4 k-points) and 16 s (bands at 93 k-points) on 4 vCPUs (AMD EPYC).", "Together these used 3.8 vCPU-minutes."]}}